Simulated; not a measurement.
{"reaction": "[WO₃(OH)]⁻ + HF + H₂O ⇌ [WO₂F(OH)₂(H₂O)]⁻", "what": "Exchange of hydroxide, oxide or water for HF, to give W(VI) with 1 × fluoride, at a net charge of −1", "ligand": {"name": "fluoride", "as_a_neutral_molecule": "HF", "SMILES_without_its_movable_protons,_and_with_its_donors_numbered": "[F-:1]"}, "about": "An equilibrium in water at 25 °C and infinite dilution, of the sort that decides what wet etches, cleans and polishes dissolve and keep in solution. A complex here has one central atom, and is given in its lowest form found, with whatever number of bound waters that has. Ions and ligands are crossed to fill series, so many of these species would really precipitate, polymerise or react further, or form too slowly to be seen, and none of that is considered.", "series": ["Exchange of hydroxide, oxide or water for HF, to give M(VI) with 1 × fluoride, at a net charge of −1", "Exchange of hydroxide, oxide or water for L, with a charge of 0, to give W(VI) with 1 × L, at a net charge of −1", "Exchange of hydroxide, oxide or water for HF, to give W(VI) with n × fluoride, at a net charge of −1", "Exchange of hydroxide, oxide or water for HF, to give W(VI) with 1 × fluoride, at a net charge of q"], "method": {"solvent": "There are two models of the water, both inside a continuum. The fuller one gives each solute 12 explicit outer waters, beyond any that are bound to its centre. The other has no outer waters. The continuum has no hydrogen bonds, and hydrates small or highly charged ions too weakly, so without outer waters a reaction that neutralises charge is often too favourable by many powers of ten.", "structures": "The learned potential OrbMol-v2, with a cheap continuum and corrections from DFT, searched the number of bound waters, the donors, the protons' places, the shape and the conformation. The lowest forms were then relaxed in B3LYP-D4 by PySCF, in C-PCM water with SMD's radii, with def2-SVP on H to F, def2-TZVP on heavier atoms (less the main groups' f functions), and diffuse functions on N, chalcogens and halogens. They were ranked by their free energy in ωB97M-V, the main method, less 8 kJ/mol for each bound water, which is our estimate of its gain from outer waters. The lowest was given outer waters, as were any close second and any likely form with one or two more bound waters, which may last only among outer ones. The lowest of those was then taken, by that method and the potential's vibrations, or by DFT's own where those were in doubt. It's used in every method. The model with no outer waters uses the form from which that cluster was begun, which needn't be its own lowest. Except under its clusters, a species is described below as it is with no outer waters.", "outer_waters": "The learned potential searched about 250 arrangements of the outer waters on that form, and B3LYP-D4 relaxed the whole of the likeliest cluster in which the solute keeps its protons and ligands. Its vibrations are from one-sided differences of DFT's forces, less the potential's estimate of their anharmonic error. A solute X has the chemical potential of X(H₂O)₁₂, less that of (H₂O)₁₂ at a twelfth of the liquid's concentration. One minimum so stands for the liquid's many arrangements. Bound waters may come off as it relaxes, which leaves more than 12 outer ones, and those further ones are subtracted at water's own chemical potential. The solute's conformation isn't searched again among the waters, so it may keep an inner hydrogen bond that they would really open. A free ligand, or an ion with only water's ligands, usually has the mean of two or three independent searches. Any CCSD(T) value with outer waters is ωB97M-V's, plus what CCSD(T) changes in the reaction without them, in which each proton is for this counted as H₃O⁺ less H₂O. There is none if a species has another form among the waters.", "free_energies": "All methods share the terms for nuclear motion: a rigid rotor with B3LYP-D4's unscaled harmonic vibrations, from differences of its forces, with Grimme's free-rotor entropy for modes under about 100 cm⁻¹. Small imaginary wavenumbers, which waters' nearly free turns often give, count as real. The terms include the spin's multiplicity and the symmetry number, which for a complex and its clusters is that of its donors on the nearest ideal polyhedron, halved if it's chiral and its ligand isn't. A linear complex has the whole molecule's, if that is larger. Other forms, conformers and orbital degeneracy aren't counted. Solutes are at 1 mol/L, and water is the pure liquid.", "stand_ins": "So it searched again, with a closed-shell element standing in for the centre, for the forms and outer waters of [WO₃(OH)]⁻, and for the forms and outer waters of [WO₂F(OH)₂(H₂O)]⁻. DFT relaxed both results with the real element, and the second was taken if it was clearly lower or a new form.", "energies": "Final energies are single points by PySCF, in the def2-TZVPD basis with density fitting, in SMD's continuum of water at 25 °C, with SMD18's radii for Br and I and at least 2 Å for each metal. Elements past Kr have def2's scalar-relativistic core potentials, and there is no other relativity, no spin–orbit coupling and no counterpoise correction. The second continuum is C-PCM, with 1.2 times the van der Waals radii (1.32 Å for H, and at least 2.4 Å for metals) and no surface tensions. The values in a vacuum are on the same structures. There most ions with two or more negative charges don't bind their last electrons, which only the basis holds in. CCSD(T) is a composite estimate of its basis limit in a vacuum, with ωB97M-V's solvation energy added: Hartree–Fock in quadruple zeta, MP2's correlation extrapolated from triple and quadruple zeta (both by PySCF), and Psi4's DLPNO-CCSD(T) less its local MP2 in triple zeta, with its normal cut-offs, but for a tight one on pairs and looser ones on triples. The bases are jun-cc-pV(n+d)Z for H, B to F and Al to Cl, cc-pwCVnZ for the d block, and aug-cc-pwCVnZ less its highest diffuse shell for the heavier p block, with core potentials from Cu on. The d block's outer cores and the heavier p block's d shells are correlated, and other cores are frozen. On 14 small reactions of ours, the local approximation was 0.014 eV (0.6% of their mean size) from canonical CCSD(T) on average, and at most 0.04 eV (3%), and bound every complex a little too weakly. The local approximation can err more for a metal's oxo ions than for other species. On seven such reactions it was within 0.04 eV of canonical CCSD(T) for four, and off by 1.0, 2.2 and 2.3 powers of ten for the rest, the last being for HMnO₄'s pKa with no outer waters, which it puts at −2.0 against the canonical −4.3 (about 50% off).", "water": "With outer waters, a water molecule's chemical potential is the step from (H₂O)₁₂ to (H₂O)₁₃, by the means of about 16 searches of each. Without them, it's that of one molecule in the continuum, at 55.34 mol/L.", "properties": "Charges, spins and Wiberg's bond orders are of ωB97M-V's orbitals in SMD, in intrinsic atomic orbitals that are built on the free atoms' Hartree–Fock orbitals. The frontier levels are that calculation's too, where the lowest empty one is often a diffuse state, and the dipole is about the centre of mass.", "tests": "Of 464 species that were searched again with twice the starts, 13 came out over 14 kJ/mol lower with outer waters, which is 2.5 powers of ten in a constant, and 13 as much higher. The largest fall was 25 kJ/mol. Of 925 searches of outer waters on ions that had several, 1 ended over 25 kJ/mol above their middle one, or the lower of two. Such a stray is left out, but wouldn't be noticed in a complex with a ligand, which nearly always has only one. In 189 reactions with no outer waters, ωB97M-V/def2-QZVPPD was 2.9 kJ/mol from the main method on average (4.2% of their free energies' mean size). In 189 reactions with no outer waters, ωB97M-V by Psi4 was 0.9 kJ/mol from the main method on average (1.3% of their free energies' mean size).", "runs": "The runs below include those on rival forms, whose warnings needn't apply to the forms that are used."}, "results": [{"model": "with 12 outer waters", "equation": "[WO₃(OH)]⁻ + HF + H₂O ⇌ [WO₂F(OH)₂(H₂O)]⁻", "known_error": "We found too few measured constants of this sort to check it. As a rough guide, this is the check of our binding constants. Against 553 binding constants that were measured, or follow from measured constants, ωB97M-V's values with 12 outer waters were 2.5 powers of ten off on average (50% of their mean size), with a mean error of +1.8.", "scatter": "Independent searches of one solute's outer waters scatter by about 6 kJ/mol, which here is a standard deviation of about 1.4 in the value.", "log₁₀ K of exchange": {"ωB97M-V": 6.8, "PBE0-D3(BJ)": 2.2, "r²SCAN-D4": 5.8, "CCSD(T)": 4.1}, "agreement": "The 4 methods agree in sign, and span 4.6, or 68% of ωB97M-V's value. They share the structures and the model of the water, whose errors aren't in that spread."}, {"model": "with no outer waters", "equation": "[WO₃(OH)]⁻ + HF + H₂O ⇌ [WO₂F(OH)₂(H₂O)]⁻", "known_error": "We found too few measured constants of this sort to check it. As a rough guide, this is the check of our binding constants. Against 553 binding constants that were measured, or follow from measured constants, ωB97M-V's values with no outer waters were 9.3 powers of ten off on average (185% of their mean size), with a mean error of +9.3.", "log₁₀ K of exchange": {"ωB97M-V": 5.6, "PBE0-D3(BJ)": 3.5, "r²SCAN-D4": 6.5, "LC-ωPBE-D3(BJ)": 5.2, "CCSD(T)": 3.0}, "agreement": "The 5 methods agree in sign, and span 3.5, or 63% of ωB97M-V's value. They share the structures and the model of the water, whose errors aren't in that spread.", "in_another_continuum": {"ωB97M-V in C-PCM": 8.1}}], "free_energy's_parts_kJ_per_mol": {"ωB97M-V energy in a vacuum": -128.5, "ωB97M-V SMD solvation": 27.3, "B3LYP-D4 nuclear motion, with spin and symmetry": 69.1, "total with no outer waters": -32.1, "ωB97M-V change to the model with outer waters": -6.4, "total with 12 outer waters": -38.5}, "species": [{"species": "[WO₃(OH)]⁻", "spin": "singlet", "coordination_number": 4, "shape": "tetrahedral", "bonds_to_the_centre": [{"donor": "O", "B3LYP-D4_lengths_Å": [1.763, 1.764, 1.764], "ωB97M-V_bond_orders": [1.48, 1.46, 1.46]}, {"donor": "OH", "B3LYP-D4_lengths_Å": [1.92], "ωB97M-V_bond_orders": [0.77]}], "ωB97M-V_charges_e": {"W": 2.06, "O, on average": -0.88, "OH": -0.44}, "most_positive_proton": {"on": "O", "ωB97M-V_charge_e": 0.421, "B3LYP-D4_bond_length_Å": 0.972}, "ωB97M-V_levels_eV": {"highest filled": -10.281, "lowest empty": 0.87}, "ωB97M-V_dipole_D": 5.67, "ωB97M-V_SMD_solvation_energy_kJ_per_mol": -296.2, "CCSD_T1_diagnostic": 0.0234, "B3LYP-D4_zero_point_energy_kJ_per_mol": 54.7, "symmetry_number": 3, "searched": {"relaxations by the learned potential": 528, "constitutions ranked by DFT": 26, "forms that DFT began to relax": 17}, "other_forms": [{"form": "[WO₂(OH)₃]⁻", "spin": "singlet", "shape": "trigonal bipyramidal", "donors": {"O": 2, "OH": 3}, "free_energy_above_it_with_no_outer_waters_kJ_per_mol": {"ωB97M-V": 18.7, "PBE0-D3(BJ)": 23.8, "r²SCAN-D4": 16.5, "LC-ωPBE-D3(BJ)": 19.2}}, {"form": "[WO₂(OH)₃(H₂O)]⁻", "spin": "singlet", "shape": "octahedral", "donors": {"O": 2, "OH": 3, "H₂O": 1}, "free_energy_above_it_with_no_outer_waters_kJ_per_mol": {"ωB97M-V": 30.1, "PBE0-D3(BJ)": 40.4, "r²SCAN-D4": 26.9, "LC-ωPBE-D3(BJ)": 34.2}}], "forms_compared_with_outer_waters": {"about": "Each is from its own search, and as DFT left it. Their free energies are by ωB97M-V and the learned potential's vibrations, and are unsure by about 10 kJ/mol. ", "forms": [{"form": "[WO₃(OH)]⁻", "spin": "singlet", "shape": "tetrahedral", "donors": {"O": 3, "OH": 1}, "free_energy_kJ_per_mol": 0}, {"form": "[WO₂(OH)₃(H₂O)]⁻", "spin": "singlet", "shape": "octahedral", "donors": {"O": 2, "OH": 3, "H₂O": 1}, "free_energy_kJ_per_mol": 12}]}, "its_clusters_with_outer_waters": [{"hydrogen_bonds_given_to_the_outer_waters": 1, "hydrogen_bonds_taken_from_them": 6, "ωB97M-V_charge_on_them_e": -0.22, "B3LYP-D4_bonds_to_the_centre_Å": {"O": [1.767, 1.769, 1.77], "OH": [1.892]}, "ωB97M-V_chemical_potential_less_that_with_no_outer_waters_kJ_per_mol": 5.7}, {"hydrogen_bonds_given_to_the_outer_waters": 1, "hydrogen_bonds_taken_from_them": 7, "ωB97M-V_charge_on_them_e": -0.25, "B3LYP-D4_bonds_to_the_centre_Å": {"O": [1.768, 1.771, 1.773], "OH": [1.878]}, "ωB97M-V_chemical_potential_less_that_with_no_outer_waters_kJ_per_mol": -3.4}]}, {"species": "HF", "spin": "singlet", "most_positive_proton": {"on": "F", "ωB97M-V_charge_e": 0.511, "B3LYP-D4_bond_length_Å": 0.936}, "ωB97M-V_most_negative_donor's_charge_e": -0.51, "ωB97M-V_levels_eV": {"highest filled": -14.327, "lowest empty": 2.126}, "ωB97M-V_dipole_D": 2.17, "ωB97M-V_SMD_solvation_energy_kJ_per_mol": -17.9, "CCSD_T1_diagnostic": 0.01, "B3LYP-D4_zero_point_energy_kJ_per_mol": 23.4, "symmetry_number": 1, "searched": {"relaxations by the learned potential": 88, "constitutions ranked by DFT": 1, "forms that DFT began to relax": 1}, "its_clusters_with_outer_waters": [{"hydrogen_bonds_given_to_the_outer_waters": 1, "hydrogen_bonds_taken_from_them": 2, "ωB97M-V_charge_on_them_e": 0.17, "ωB97M-V_chemical_potential_less_that_with_no_outer_waters_kJ_per_mol": -12.1}, {"hydrogen_bonds_given_to_the_outer_waters": 1, "hydrogen_bonds_taken_from_them": 1, "ωB97M-V_charge_on_them_e": 0.16, "ωB97M-V_chemical_potential_less_that_with_no_outer_waters_kJ_per_mol": -9.1}, {"hydrogen_bonds_given_to_the_outer_waters": 1, "hydrogen_bonds_taken_from_them": 2, "ωB97M-V_charge_on_them_e": 0.17, "ωB97M-V_chemical_potential_less_that_with_no_outer_waters_kJ_per_mol": -8.6}]}, {"species": "[WO₂F(OH)₂(H₂O)]⁻", "spin": "singlet", "coordination_number": 6, "shape": "distorted octahedral", "opposite_each_other": ["F and O", "H₂O and O", "OH and OH"], "bonds_to_the_centre": [{"donor": "F", "B3LYP-D4_lengths_Å": [2.038], "ωB97M-V_bond_orders": [0.42]}, {"donor": "O", "B3LYP-D4_lengths_Å": [1.745, 1.75], "ωB97M-V_bond_orders": [1.59, 1.6]}, {"donor": "OH", "B3LYP-D4_lengths_Å": [1.962, 1.963], "ωB97M-V_bond_orders": [0.71, 0.71]}, {"donor": "H₂O", "B3LYP-D4_lengths_Å": [2.478], "ωB97M-V_bond_orders": [0.15]}], "ωB97M-V_charges_e": {"W": 2.09, "F": -0.68, "O, on average": -0.78, "OH, on average": -0.48, "H₂O": 0.1}, "most_positive_proton": {"on": "O", "ωB97M-V_charge_e": 0.424, "B3LYP-D4_bond_length_Å": 0.971}, "ωB97M-V_levels_eV": {"highest filled": -10.412, "lowest empty": 0.855}, "ωB97M-V_dipole_D": 8.61, "ωB97M-V_SMD_solvation_energy_kJ_per_mol": -317.7, "CCSD_T1_diagnostic": 0.0209, "B3LYP-D4_zero_point_energy_kJ_per_mol": 153.3, "symmetry_number": 1, "searched": {"relaxations by the learned potential": 528, "constitutions ranked by DFT": 26, "forms that DFT began to relax": 15}, "other_forms": [{"form": "[WO₂F(OH)₂]⁻", "spin": "singlet", "shape": "square pyramidal", "donors": {"F": 1, "O": 2, "OH": 2}, "free_energy_above_it_with_no_outer_waters_kJ_per_mol": {"ωB97M-V": -3.4, "PBE0-D3(BJ)": -9.1, "r²SCAN-D4": -2.9, "LC-ωPBE-D3(BJ)": -6.7}}, {"form": "[WO₃F]⁻", "spin": "singlet", "shape": "tetrahedral", "donors": {"F": 1, "O": 3}, "free_energy_above_it_with_no_outer_waters_kJ_per_mol": {"ωB97M-V": 5.0, "PBE0-D3(BJ)": -5.7, "r²SCAN-D4": 7.2, "LC-ωPBE-D3(BJ)": 1.6}}], "B3LYP-D4_harmonic_wavenumbers_cm⁻¹": "97 146 160 164 177 214 216 258 283 302 308 333 361 439 441 539 555 591 735 756 866 945 1571 3756 3794 3796 3832", "B3LYP-D4_atoms_Å": "W 0.000 0.000 0.000; F 0.808 -1.214 1.423; O -0.375 1.458 -0.892; O -1.242 0.389 1.468; O -0.862 -1.250 -0.859; O 1.803 -0.187 -0.751; O 1.316 1.566 1.398; H 2.261 1.340 1.409; H -1.178 -0.220 2.219; H 1.042 1.549 2.330; H 2.342 -0.878 -0.335", "its_clusters_with_outer_waters": [{"hydrogen_bonds_given_to_the_outer_waters": 4, "hydrogen_bonds_taken_from_them": 6, "ωB97M-V_charge_on_them_e": -0.06, "B3LYP-D4_bonds_to_the_centre_Å": {"F": [2.057], "O": [1.756, 1.772], "OH": [1.918, 1.94], "H₂O": [2.4]}, "ωB97M-V_chemical_potential_less_that_with_no_outer_waters_kJ_per_mol": -6.2}], "the_first_cluster's_B3LYP-D4_atoms_Å": "W 0.000 0.000 0.000; F 0.040 -1.857 0.885; O 0.324 1.687 -0.434; O -0.973 0.436 1.620; O -1.351 -0.405 -1.046; O 1.442 -0.748 -1.019; O 1.754 0.219 1.624; H 2.670 0.224 1.250; H -0.999 -0.168 2.412; H 1.686 1.070 2.131; H 2.161 -1.343 -0.683; O 1.694 -1.453 3.844; H 2.227 -1.079 4.560; H 1.787 -0.828 3.085; O 1.628 2.527 3.056; H 0.654 2.741 3.027; H 1.859 2.435 3.993; O -2.467 -3.156 2.531; H -2.773 -2.745 1.685; H -3.280 -3.401 2.998; O -0.977 2.988 2.586; H -0.779 3.550 1.802; H -1.066 2.075 2.213; O -1.096 -1.124 3.811; H -0.150 -1.358 3.924; H -1.538 -1.915 3.421; O -3.313 -1.971 0.180; H -3.606 -2.617 -0.480; H -2.624 -1.436 -0.279; O 2.998 2.514 -0.720; H 2.071 2.185 -0.698; H 2.990 3.238 -0.054; O 4.248 0.459 0.520; H 3.892 1.241 0.016; H 4.896 0.817 1.144; O -0.052 4.307 0.281; H 0.846 4.529 0.604; H 0.058 3.396 -0.078; O 3.551 -2.199 -0.117; H 3.133 -2.633 0.665; H 3.953 -1.370 0.212; O 2.000 -3.398 1.835; H 2.106 -2.933 2.688; H 1.230 -2.925 1.442; O 2.599 4.384 1.306; H 2.367 3.786 2.058; H 3.163 5.081 1.672"}], "run_times": ["a search by a learned potential (OrbMol-v2, with a cheap continuum), with single points by B3LYP-D4 in C-PCM water in PySCF, 4 runs (2 to 15 atoms): 18 to 103 s each on 8 vCPUs (AMD EPYC, Intel Xeon).", "relaxation of the likeliest forms by B3LYP-D4 in C-PCM water, in PySCF, 3 runs (2 to 9 atoms): 16 to 151 s each on 4 vCPUs (AMD EPYC).", "a search by a learned potential (OrbMol-v2, with a cheap continuum), with single points and forces by B3LYP-D4 in C-PCM water in PySCF, 2 runs (14 to 15 atoms): 106 to 215 s each on 8 vCPUs (Intel Xeon).", "relaxation of the likeliest forms by B3LYP-D4 in C-PCM water, in PySCF, 6 runs (11 to 12 atoms): 104 to 191 s each on 8 vCPUs (AMD EPYC, Intel Xeon).", "a search by a learned potential (OrbMol-v2, with a cheap continuum and a closed-shell stand-in for the centre), with single points by B3LYP-D4 in C-PCM water in PySCF, 2 runs (14 to 15 atoms): 70 to 76 s each on 8 vCPUs (AMD EPYC).", "a search by a learned potential (OrbMol-v2, with a cheap continuum and a closed-shell stand-in for the centre), with single points and forces by B3LYP-D4 in C-PCM water in PySCF, 2 runs (14 to 15 atoms): 131 to 191 s each on 8 vCPUs (AMD EPYC, Intel Xeon).", "vibrations by B3LYP-D4 in C-PCM water, in PySCF, 8 runs (2 to 12 atoms): 5 to 481 s each on 4 vCPUs (AMD EPYC, Intel Xeon).", "def2-TZVPD single points in PySCF, in four functionals in SMD water, and in ωB97M-V also in C-PCM and a vacuum, 13 runs (2 to 12 atoms): 9 to 304 s each on 4 vCPUs (AMD EPYC, Intel Xeon).", "a search for forms with more bound waters by a learned potential (OrbMol-v2, with a cheap continuum), with single points by B3LYP-D4 in C-PCM water in PySCF, 2 runs (14 to 15 atoms): 33 to 35 s each on 8 vCPUs (AMD EPYC).", "a search of outer waters by a learned potential (OrbMol-v2, with a cheap continuum), 9 runs (38 to 48 atoms): 374 to 1,114 s each on 32 vCPUs (AMD EPYC, Intel Xeon).", "relaxation with outer waters by B3LYP-D4 in C-PCM water, in PySCF, 15 runs (38 to 48 atoms): 313 to 1,141 s each on 16 vCPUs (AMD EPYC, Intel Xeon).", "a search of outer waters by a learned potential (OrbMol-v2, with a cheap continuum), with a closed-shell stand-in for the centre, 6 runs (42 to 48 atoms): 504 to 1,258 s each on 32 vCPUs (AMD EPYC, Intel Xeon).", "def2-TZVPD single points in PySCF, in three functionals in SMD water, 6 runs (42 to 48 atoms): 573 to 1,186 s each on 16 vCPUs (AMD EPYC, Intel Xeon).", "vibrations with outer waters by B3LYP-D4 in C-PCM water, in PySCF, 7 runs (38 to 47 atoms): 856 to 1,870 s each on 32 vCPUs (AMD EPYC).", "def2-TZVPD single points in PySCF, in three functionals in SMD water, 3 runs (38 atoms): 551 to 857 s each on 8 vCPUs (AMD EPYC, Intel Xeon)."]}